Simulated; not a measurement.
{"formula": "YbNbF7", "space_group": "P2_1/m", "property": "band gap", "method": {"name": "HSE06, without phonons or spin–orbit coupling", "program": "dft", "known_error": "In our tests HSE06 gave no result for about one crystal in 500."}, "notes": ["The remaining notes are on the crystal's structure and ground state.", "r²SCAN binds trivalent Yb too weakly, by about 0.6 eV for each Yb atom beyond its usual error, and divalent YbCl₂ by 0.4, in our tests against measurement. It also puts Yb's filled 4f levels too high, which narrows the gap of a compound of divalent Yb or closes it.", "r²SCAN can give a metal moments that are too large, or that the real one lacks, and can choose the wrong order."], "caution": "The crystal's structure or ground state is in some doubt; see the notes after the results.", "values": {"band_gap_eV": null}, "structure": {"cell": {"a": 5.98, "b": 5.745, "c": 8.288, "beta": 104.25}, "sites": [["Yb", "2e", 0.1451, 0.25, 0.1898], ["Nb", "2e", 0.3205, 0.25, 0.7251], ["F", "2a", 0, 0, 0], ["F", "2e", 0.2769, 0.25, 0.4871], ["F", "2e", 0.3739, 0.25, 0.9611], ["F", "4f", 0.0865, 0.4959, 0.7011], ["F", "4f", 0.4413, 0.5091, 0.2588]], "relaxed_in": "r²SCAN", "starting_structure": "a guess, made by putting other elements into another crystal's structure, and relaxing or resizing it with learned potentials"}, "ground_state": {"method": "r²SCAN", "program": "dft", "energy_above_hull_meV_per_atom": 0, "band_gap_eV": 0.0, "band_gap_with_spin_orbit_eV": 0.0, "magnetic_order": "antiferromagnetic"}, "notes_on_the_results": {"notes": ["HSE06 gave no result. The electrons did not reach self-consistency.", "The remaining notes are on the crystal's structure and ground state.", "Learned potentials relaxed some other structures of this formula and put them higher, and DFT didn't calculate them, so one may still be lower.", "With an open 4f shell on Yb, the crystal may really have a gap: in our tests r²SCAN left none in NaYbS₂, to which HSE06 gave 2.2 eV.", "Spin–orbit coupling takes the ground state's density of states at the Fermi level from 0.81 to 1.00 per eV per atom. So large a change may come from a sharp peak, and is then unreliable."]}, "run_times": {"this_property": ["HSE06 single point with band energies, with its SCF unconverged, 4 runs (36 atoms, 36 k-points, bands at 4 k-points, spin-polarised): 3.2 to 17 min each on 32 vCPUs, summing to 43 min.", "PBEsol+U single point, 2 runs (36 atoms, 9 k-points, spin-polarised): 2.4 to 8.9 min each on 4 vCPUs (Intel Xeon).", "PBEsol+U search for the lowest filling of the orbitals (36 atoms, 9 k-points, spin-polarised, light settings): 18 min on 4 vCPUs (Intel Xeon).", "Together these used 25 vCPU-hours."]}}